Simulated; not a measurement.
{"formula": "Zr4NiPt", "space_group": "I422", "property": "orbital make-up of the electronic states", "method": {"name": "r²SCAN, with Löwdin's projections of the states", "program": "our DFT code", "known_error": "In our tests on 61 crystals, our DFT code and VASP agreed within 0.05 eV on a centre and 1 point on a share nine times in ten, but another choice of orbitals often changes a share by 10 to 60% of itself, and typically moves a centre by 0.1 eV, or by 0.3 for an early metal's d and 0.7 for a metal's p."}, "notes": ["Our DFT code projects the states on free atoms' orbitals, made orthogonal by Löwdin's method, and our own script averages over energy, so counts and shares are approximate.", "A shell's centre is the mean energy of the middle 80% of its filled states, over all its element's atoms, and its marks are the means around their 10% and 90% points. Its count includes its share of the bonds, so a formally empty shell has one too.", "Energies are from the Fermi level, and states are counted down to −12 eV, or −17 for Zr 4d. A shell may have gaps between its marks, so its centre is a mean and needn't be a level. Weight in a distant band can pull a mark far out, and the centre too.", "Densities of states are of both spins, and are converged to about 5%, except beside narrow peaks and in dips. Those at the Fermi level are averaged over about 0.1 eV, so beside a steep edge they take in its tail.", "The rest of the states lies in shells that aren't named, such as most elements' outer s, or in no orbital, as between the atoms. Most metals' empty p shells aren't projected on, so their neighbours' counts and shares take in part of that weight.", "These states are calculated without spin–orbit coupling, which would split Pt 5d."], "values": {"filled_shells": {"Zr 4d": {"electrons_per_atom": 3.1, "centre_eV": -1.55, "lower_mark_eV": -4.4, "upper_mark_eV": -0.2}, "Ni 3d": {"electrons_per_atom": 8.8, "centre_eV": -2.14, "lower_mark_eV": -3.1, "upper_mark_eV": -1.2}, "Pt 5d": {"electrons_per_atom": 8.8, "centre_eV": -4.44, "lower_mark_eV": -5.0, "upper_mark_eV": -2.8}}, "states_at_the_fermi_level_per_eV_per_atom": 1.01, "mean_states_per_eV_per_atom_in_ranges_from_the_fermi_level": {"−1.5 to 0 eV": 1.07, "−0.3 to 0 eV": 1.26, "0 to 0.3 eV": 0.85, "0 to 1.5 eV": 0.92}, "shares_at_the_fermi_level_percent": {"Zr 4d": 72, "Ni 3d": 7, "Pt 5d": 3, "the rest": 19}, "states_at_the_fermi_level_per_eV_per_atom_of_its_element": {"Zr 4d": 1.09, "Ni 3d": 0.4, "Pt 5d": 0.18}}, "structure": {"cell": {"a": 6.603, "c": 5.325}, "sites": [["Zr", "8j", 0.3386, 0.8386, 0.25], ["Ni", "2a", 0, 0, 0], ["Pt", "2b", 0, 0, 0.5]], "relaxed_in": "r²SCAN", "starting_structure": "a calculated one from the Alexandria database"}, "ground_state": {"method": "r²SCAN", "program": "our DFT code", "energy_above_hull_meV_per_atom": 3, "magnetic_order": "none"}, "notes_on_the_results": {"notes": ["Within 1.5 eV of the Fermi level the density of states, per eV and atom and averaged over about 0.1 eV, is highest (1.63) at −0.45 eV. It stays above half of that from −0.93 to +1.48 eV. Within 1.5 eV of the Fermi level it is lowest (0.57) at −1.05 eV."]}, "run_times": {"this_property": ["Our DFT code, r²SCAN single point with density of states (6 atoms, 9×9×9 k-mesh, 16×16×16 k-mesh for the density of states): 30 s on 16 vCPUs (AMD EPYC)."]}}